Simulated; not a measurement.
{"formula": "Y3NiAl3Ge2", "space_group": "P-62m", "property": "phonon spectrum", "method": {"name": "harmonic phonons by finite displacements in r²SCAN", "program": "The DFT code for the forces and phonopy 4.13 for the interpolation, with our own scripts for the force constants and sums", "known_error": "In our tests on crystals that r²SCAN makes metals without moments, the entropy at 298 K was typically 2% from the measured one and at worst 13% too low (13 crystals), the highest optical frequency at Γ, without any longitudinal shift, typically 4% and at worst 14% (14), and the zone's boundary wasn't tested."}, "notes": ["The force constants are from frozen waves at 6 distinct wavevectors, on a superlattice that is at least 13 Å across.", "The electrons are smeared by 0.15 eV, which weakens any anomaly that comes from the Fermi surface.", "The sums over the modes are given whether or not the crystal survives to each temperature, and leave out anharmonicity, thermal expansion and the electrons' part.", "The k-points can move a metal's low modes far: in our tests a denser mesh raised one by half in one metal, and made a large imaginary one real in another.", "An instability that the Fermi surface causes between the calculated wavevectors could be missed, as could a weak one to a uniform strain.", "The Debye temperature is that of a Debye spectrum with the same mean frequency, and can lie far from the usual one, which rests on the sound waves.", "The dispersion's lines are in the reciprocal axes of the conventional cell, and run from Γ up to the wave that doubles the primitive cell. A point with * is interpolated, which is least sure for the lowest branches, and can make a real mode imaginary."], "values": {"has_imaginary_modes": false, "highest_frequency_cm-1": 337, "optical_frequencies_at_gamma_cm-1": [118, 118, 140, 151, 152, 152, 164, 164, 173, 173, 173, 184, 184, 185, 220, 225, 225, 230, 230, 255, 255, 257, 257, 337], "frequencies_at_zone_boundary_cm-1": {"M": [73, 82, 94, 104, 107, 118, 128, 144, 153, 161, 164, 170, 173, 173, 181, 192, 203, 205, 211, 217, 230, 234, 240, 255, 263, 265, 326], "L": [98, 108, 113, 113, 117, 132, 134, 136, 144, 146, 160, 163, 168, 170, 172, 184, 212, 217, 218, 219, 230, 243, 254, 255, 261, 284, 327], "A": [110, 110, 132, 132, 139, 139, 140, 145, 145, 148, 149, 157, 157, 177, 179, 179, 196, 208, 208, 226, 238, 255, 255, 258, 258, 264, 334]}, "dispersion_cm-1": {"(ζ, 0, 0)": {"ζ = 0": [0, 0, 0, 118, 118, 139, 151, 152, 152, 164, 164, 173, 173, 173, 184, 184, 185, 220, 225, 225, 230, 230, 255, 255, 257, 257, 337], "ζ = 1/4*": [42, 57, 69, 103, 108, 140, 142, 151, 151, 154, 168, 169, 171, 174, 185, 187, 194, 217, 217, 221, 230, 232, 247, 256, 258, 262, 332], "ζ = 1/2": [73, 82, 94, 104, 107, 118, 128, 144, 153, 161, 164, 170, 173, 173, 181, 192, 203, 205, 211, 217, 230, 234, 240, 255, 263, 265, 326]}, "(ζ, ζ, 0)": {"ζ = 0": [0, 0, 0, 118, 118, 139, 151, 152, 152, 164, 164, 173, 173, 173, 184, 184, 185, 220, 225, 225, 230, 230, 255, 255, 257, 257, 337], "ζ = 1/3*": [79, 79, 85, 117, 117, 119, 131, 131, 147, 166, 166, 171, 172, 175, 184, 184, 207, 207, 210, 210, 233, 233, 239, 254, 263, 263, 325], "ζ = 1/2": [73, 82, 94, 104, 107, 118, 128, 144, 153, 161, 164, 170, 173, 173, 181, 192, 203, 205, 211, 217, 230, 234, 240, 255, 263, 265, 326]}, "(0, 0, ζ)": {"ζ = 0": [0, 0, 0, 118, 118, 139, 151, 152, 152, 164, 164, 173, 173, 173, 184, 184, 185, 220, 225, 225, 230, 230, 255, 255, 257, 257, 337], "ζ = 1/4": [80, 80, 106, 126, 126, 129, 129, 136, 154, 161, 161, 161, 170, 170, 179, 179, 208, 208, 216, 216, 245, 245, 250, 256, 257, 257, 335], "ζ = 1/2": [110, 110, 132, 132, 139, 139, 140, 145, 145, 148, 149, 157, 157, 177, 179, 179, 196, 208, 208, 226, 238, 255, 255, 258, 258, 264, 334]}}, "density_of_states": {"bin_width_cm-1": 20, "percent_of_modes": [0, 0, 1, 2, 5, 10, 9, 10, 20, 4, 13, 7, 10, 6, 0, 0, 4]}, "mean_frequency_cm-1": 182, "mean_frequency_by_element_cm-1": {"Y": 152, "Ni": 150, "Al": 239, "Ge": 160}, "debye_temperature_of_the_mean_frequency_K": 350, "widest_gap_cm-1": 39, "branch_groups": [{"branches": 26, "range_cm-1": [0, 286], "kinetic_energy_percent": {"Y": 35, "Al": 31, "Ge": 23, "Ni": 12}}, {"branches": 1, "range_cm-1": [325, 337], "kinetic_energy_percent": {"Al": 98}}], "zero_point_energy_meV_per_atom": 33.9, "vibrational_free_energy_meV_per_atom": {"50 K": 34, "100 K": 31, "200 K": 15, "298 K": -12, "600 K": -137, "1000 K": -361}, "vibrational_entropy_J_per_K_mol_atoms": {"50 K": 2.0, "100 K": 8.8, "200 K": 21.6, "298 K": 30.6, "600 K": 47.4, "1000 K": 60.0}, "isochoric_heat_capacity_J_per_K_mol_atoms": {"50 K": 5.3, "100 K": 14.6, "200 K": 21.4, "298 K": 23.3, "600 K": 24.5, "1000 K": 24.8}, "isochoric_specific_heat_at_298_K_J_per_g_K": 0.379, "mean_on_site_force_constant_N_per_m": {"Y": 131, "Ni": 83, "Al": 95, "Ge": 117}, "rms_displacement_along_one_axis_at_298_K_Å": {"Y": 0.073, "Ni": 0.086, "Al": 0.083, "Ge": 0.076}, "rms_displacement_along_one_axis_at_0_K_Å": {"Y": 0.037, "Ni": 0.046, "Al": 0.053, "Ge": 0.04}, "rms_displacement_by_axis_at_298_K_Å": {"Y": {"c": 0.072, "perpendicular to c": 0.073}, "Ni": {"c": 0.077, "perpendicular to c": 0.09}, "Al": {"c": 0.083, "perpendicular to c": 0.083}, "Ge": {"c": 0.067, "perpendicular to c": 0.08}}}, "structure": {"cell": {"a": 6.934, "c": 4.165}, "sites": [["Y", "3f", 0.4033, 0, 0], ["Ni", "1a", 0, 0, 0], ["Al", "3g", 0.7736, 0, 0.5], ["Ge", "2d", "1/3", "2/3", 0.5]], "relaxed_in": "r²SCAN", "starting_structure": "a measured one from the Crystallography Open Database"}, "ground_state": {"method": "r²SCAN", "program": "dft", "energy_above_hull_meV_per_atom": 0, "magnetic_order": "none"}, "notes_on_the_results": {"notes": ["The zone's boundary is listed only where a wave doubles the cell. The softest mode there has 57% of its kinetic energy on Y and 30% on Ge, and moves the atoms mostly perpendicular to c. Y moves furthest."]}, "run_times": {"this_property": ["r²SCAN single point (9 atoms, 576 k-points): 35 s on 4 vCPUs (Intel Xeon).", "r²SCAN single point, 39 runs: from 17 s (9 atoms, 576 k-points) to 4.2 min (36 atoms, 144 k-points) on 16 vCPUs, summing to 57 min.", "phonopy, phonon spectrum and thermal properties from given force constants (9 atoms): 2 s on 4 vCPUs (Intel Xeon).", "phonopy, phonon density of states from given force constants (9 atoms): 2 s on 4 vCPUs (Intel Xeon).", "phonopy, phonon dispersion from given force constants (9 atoms): 2 s on 4 vCPUs (Intel Xeon).", "Together these used 15 vCPU-hours."]}}